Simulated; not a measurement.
{"step": "Ga• + H₂O → Ga–OH + H", "site": "a dangling bond on Ga, backed by two As and one O", "place": "0.5 Å into the GaAs from interface 2, the lower cation-terminated (001) face of GaAs under Al₂O₃", "stack": "Al₂O₃ on Ga-terminated GaAs(001)", "series": ["a molecule that passivates one dangling bond and frees an H atom (at H121, a dangling bond on Ga, backed by two As and one O) in a stack of Al₂O₃ on Ga-terminated GaAs(001), by the molecule", "the step X• + H₂O → X–OH + H (X is the site's own atom), at the dangling bonds in a stack of Al₂O₃ on Ga-terminated GaAs(001)"], "model": "The clean cell has 257 atoms and is 11.3 × 11.3 Å in the plane. It repeats 18 Å of GaAs and 13 Å of amorphous Al₂O₃, with no vacuum. The cell is a periodic stack of 18 Å of GaAs(001), at its own r²SCAN lattice in the plane, and 13 Å of amorphous Al₂O₃, of about 3.2 g/cm³. The channel's two faces have 31 Ga–O and 2 Ga–H bonds. The film has just enough oxygen to close every shell. The learned potentials NEP89 and PET-MAD melted the film and cooled it over about 140 ps, with restraints that kept the faces' chosen bonds, the layers and a small dipole, and kept it from crystallising. It was chosen from several such quenches for a clean gap and a weak field in the channel, in r²SCAN. r²SCAN made and undid 24 defects in it, to let it settle, and relaxed its atoms and its period. A real interface has many local structures, and this is only one model.", "method": "Plane-wave PAW DFT in our DFT code, with waves that fade out about a cutoff of 510 eV and end at 561, the one k-point (¼, ¼, ¼) and 0.01 eV of Gaussian smearing. A model of springs sketched routes for this step, with its possible partners and the sides from which they meet. A learned potential followed those, and proposed 4 routes. The meta-GGA r²SCAN took a single point at each one's top, and relaxed the ends of each, with all atoms free in a fixed lattice. It ran a climbing-image nudged elastic band of five inner images on 2 of them, and the one with about the lowest top is given, with a preference for the named bonds and for low ends. The screened hybrid HSE06 then relaxed that route's ends and band again. The values in the double range-separated hybrid HISS and the long-range corrected hybrid LC-ωPBE are single points on HSE06's structures. The values in r²SCAN+rVV10 and the GGA RPBE are single points on r²SCAN's structures. The periodic images of each stage's fitted dipole are removed by this study's own model of layered dielectrics. Every functional's start, top and end were solved with a search for lower electronic states. This is one step at one site of one model, and another mechanism can be lower. The energies have no vibrations, tunnelling or temperature.", "known_errors": "Against 10 measured activation energies of H₂'s reaction with dangling bonds and of the H's loss, with zero-point terms, HSE06 was 0.35 eV off on average (16% of their size). That missed our marks, but beat predicting no change between like cases. The others' mean misses were: HISS 0.36 eV (17%), r²SCAN 0.39 eV (18%). At the Si and Ge of a channel, its barriers counted from H₂ in the gas were on average 0.33 eV too low (21%), and its energies to free an H atom 0.48 eV too high (18%). Some of the measured barriers count from H₂ dissolved in the oxide, which could move that first error by 0.1 eV (6%) either way. Those are all in Si, SiGe, SiC or SiO₂, and no other material's, passivant's or step's energy was checked. In 162 cases drawn at random, a wider search from another seed found a top over 0.1 eV lower in r²SCAN for 11, by up to 1.05 eV (65% of its barrier). In 124 cases, VASP's r²SCAN barrier on the same structures differed by 0.01 eV on average (0.9%). A site alone was relaxed once from the clean stack's structure, with no search for lower forms. ", "notes": ["In HSE06 and r²SCAN the H that is given off ends bonded to Ga6, and not as a free atom.", "In r²SCAN another route's start, with the reactants placed otherwise, lies 0.06 eV under this one's, so the barrier from there is that much higher.", "In r²SCAN another route's end, with the products placed otherwise, lies 0.06 eV under this one's, so the barrier from there is that much higher.", "In HSE06, HISS, r²SCAN, r²SCAN+rVV10 and RPBE the start has an electron in the stack's own bands, or on atoms further from the site. Its energy then may depend on this thin cell, so no barrier or reaction energy uses it.", "In LC-ωPBE the start has spin or a change of bonds elsewhere in the stack. Its energy then depends on this thin cell, so no barrier or reaction energy uses it."], "conventions": "The reaction energy is the end's less the start's. Each is this route's own local minimum, with the reactants or the products side by side, and their lowest form can lie well under it. Atoms keep their numbers in the clean stack, but for added ones and the site's own H, which follow those, and z runs across the layers. Each near atom is given in one periodic image, so a bond may cross the cell's edge. An IAO charge is an atom's charge in our DFT code's intrinsic atomic orbitals.", "bonds_in_HSE06": {"broken": ["Ga6–As14", "O258–H260"], "formed": ["Ga6–H260"]}, "reverse_barrier_eV": {"HSE06": 0.55, "HISS": 0.76, "LC-ωPBE": 0.88, "r²SCAN": 0.51, "r²SCAN+rVV10": 0.5, "RPBE": 0.3}, "eV over the neutral dangling bond alone and H₂O in the gas": {"top": {"HSE06": 0.75, "HISS": 0.69, "LC-ωPBE": 0.56, "r²SCAN": 0.39, "r²SCAN+rVV10": 0.18, "RPBE": 1.26}, "end": {"HSE06": 0.2, "HISS": -0.07, "LC-ωPBE": -0.32, "r²SCAN": -0.12, "r²SCAN+rVV10": -0.32, "RPBE": 0.97}}, "paths": {"HSE06": {"distance_along_it_angstrom": [0.0, 0.6, 1.19, 1.55, 2.3, 3.42, 4.03], "uncorrected_energy_eV": [0.0, 0.09, 0.01, 0.05, 0.64, 0.12, 0.09], "lengths_angstrom": {"Ga1–O258": [2.0, 2.0, 1.99, 2.02, 1.89, 1.83, 1.82], "Ga6–As14": [2.51, 2.54, 2.61, 2.62, 2.76, 3.26, 3.28], "Ga6–H260": [2.66, 2.53, 2.29, 2.2, 1.7, 1.58, 1.58], "O258–H260": [0.98, 0.98, 0.99, 1.0, 1.57, 2.64, 2.7]}}, "r²SCAN": {"distance_along_it_angstrom": [0.0, 0.57, 1.28, 1.96, 2.53, 3.2, 3.7], "uncorrected_energy_eV": [0.0, 0.09, 0.09, 0.53, 0.23, 0.04, 0.02], "lengths_angstrom": {"Ga1–O258": [2.0, 2.0, 2.03, 1.9, 1.84, 1.83, 1.83], "Ga6–As14": [2.51, 2.54, 2.61, 2.73, 3.02, 3.24, 3.26], "Ga6–H260": [2.66, 2.51, 2.17, 1.7, 1.57, 1.57, 1.58], "O258–H260": [0.98, 0.98, 1.02, 1.56, 2.2, 2.65, 2.71]}}}, "hydrogen's_vibrations_in_r²SCAN": {"moving_atoms_with_all_others_held": ["H260"], "harmonic_modes_per_cm": {"start": [762, 1179, 3220], "top": ["346i", 621, 1226], "end": [520, 637, 1782]}, "zero_point_energy_to_add_eV": {"barrier": {"H": -0.205, "D": -0.145}, "reverse_barrier": {"H": -0.068, "D": -0.048}, "reaction_energy": {"H": -0.138, "D": -0.097}}}, "rates": {"about": "Estimates as (kT/h) exp(−barrier/kT), with any zero-point term above, and with no entropy or tunnelling. They are for atoms that already lie as at that end, so the supply of a reactant isn't in them. A barrier under 0.15 eV has none, nor has a path with no top between its ends, or an end that is held or that lies over a dip. The isotope ratio is from the harmonic partition functions of the modes above. An error of 0.1 eV is a factor of 18 at 125 °C, and of 6 at 400 °C.", "reverse at 125 °C": {"log10_per_second": {"HSE06": 6.8, "HISS": 4.2, "LC-ωPBE": 2.6, "r²SCAN": 7.3, "r²SCAN+rVV10": 7.5, "RPBE": 10.0}, "spread_in_decades": 7.4, "rate_over_that_with_D_for_every_moving_H": 2.0}, "reverse at 400 °C": {"log10_per_second": {"HSE06": 9.5, "HISS": 8.0, "LC-ωPBE": 7.1, "r²SCAN": 9.8, "r²SCAN+rVV10": 9.9, "RPBE": 11.4}, "spread_in_decades": 4.3, "rate_over_that_with_D_for_every_moving_H": 1.6}}, "electrons_in_HSE06": {"gap of GaAs, eV": 1.25, "start": {"iao_charges": {"O258": -0.64, "H259": 0.39, "H260": 0.38, "Ga1": 0.62}, "hirshfeld_spins": {"Ga3": 0.11, "Ga17": 0.09, "As14": 0.06, "As30": 0.04}}, "top": {"iao_charges": {"O258": -0.7, "H259": 0.38, "H260": 0.07, "Ga1": 0.66}, "hirshfeld_spins": {"As14": 0.28, "H260": 0.17, "O258": 0.14, "Ga6": 0.13}, "localised orbitals over the valence edge of GaAs": [{"eV": 1.08, "spin": "down", "filling": 0.0, "largest_shares": {"As14": 0.22, "H260": 0.2, "O258": 0.09, "Ga6": 0.07}}]}, "end": {"iao_charges": {"O258": -0.77, "H259": 0.37, "H260": -0.15, "Ga1": 0.68}, "hirshfeld_spins": {"As14": 0.58}, "localised orbitals over the valence edge of GaAs": [{"eV": 1.17, "spin": "down", "filling": 0.0, "largest_shares": {"As14": 0.44, "H260": 0.1}}]}}, "ends_in_HSE06": {"start": [{"atom": "O258", "bonds_angstrom": {"H260": 0.981, "H259": 1.019, "Ga1": 1.995}, "bond_angles_degrees": [113.5, 113.6, 118.0]}, {"atom": "H259", "bonds_angstrom": {"O258": 1.019}}, {"atom": "H260", "bonds_angstrom": {"O258": 0.981}}, {"atom": "Ga1", "bonds_angstrom": {"O117": 1.859, "O258": 1.995, "As9": 2.395, "As16": 2.419}, "bond_angles_degrees": [92.2, 104.1, 109.5, 109.8, 116.3, 124.1]}], "end": [{"atom": "O258", "bonds_angstrom": {"H259": 0.962, "Ga1": 1.825}, "bond_angles_degrees": [107.2]}, {"atom": "H259", "bonds_angstrom": {"O258": 0.962}}, {"atom": "H260", "bonds_angstrom": {"Ga6": 1.581}}, {"atom": "Ga1", "bonds_angstrom": {"O258": 1.825, "O117": 1.874, "As16": 2.424, "As9": 2.459}, "bond_angles_degrees": [102.2, 105.3, 106.0, 108.0, 116.8, 119.3]}]}, "near_atoms_in_HSE06_angstrom": {"start": {"H260": [0.37, -0.67, -0.81], "O258": [1.32, -0.8, -0.59], "Ga6": [-1.71, 0.6, 0.25], "H259": [1.8, 0.07, -0.35], "O126": [-1.35, -0.55, -1.37], "As14": [-0.01, 2.08, 1.33], "Ga1": [1.82, -2.34, 0.57], "Al230": [-0.81, 0.29, -2.9], "O120": [-2.93, 1.81, -0.41], "Ga17": [1.3, 0.71, 3.01], "O122": [2.91, 1.31, -0.02], "O186": [-1.2, 2.13, -2.6], "O250": [0.85, 0.76, -3.36], "As9": [2.93, -0.91, 2.14], "O123": [1.66, 2.94, -1.78], "As16": [-0.01, -3.49, 1.66], "Al148": [-2.12, -2.28, -2.11], "O232": [-0.76, -1.72, -3.51], "O173": [3.44, 0.44, -2.38], "Al195": [3.21, 2.07, -1.55], "Al243": [2.36, -0.12, -3.62], "O183": [2.18, -1.85, -3.3], "O117": [2.69, -3.51, -0.57], "Ga2": [4.29, 0.59, 0.91], "Al184": [0.7, -2.67, -3.77], "Al166": [4.66, -0.68, -1.83], "O220": [1.18, -4.02, -2.78], "Al238": [2.93, -3.36, -2.39], "Ga4": [4.02, -4.74, 0.18]}, "top, those over 0.1 Å from the start": {"H260": [0.0, 0.0, 0.0], "O258": [1.15, -0.83, -0.68], "Ga6": [-1.65, 0.41, 0.12], "H259": [1.77, -0.1, -0.55], "O126": [-1.73, -0.64, -1.57], "As14": [-0.03, 2.21, 1.44], "Ga1": [1.72, -2.23, 0.44], "Al230": [-0.84, 0.16, -2.92], "O120": [-2.8, 1.81, -0.34], "Ga17": [1.36, 0.83, 2.99], "O122": [3.06, 1.61, 0.09], "As9": [2.88, -0.84, 2.05], "Al148": [-2.22, -2.34, -2.12], "O173": [3.38, 0.42, -2.28]}, "end, those over 0.1 Å from the start": {"H260": [-0.24, 0.74, 0.2], "O258": [1.05, -1.29, -1.02], "Ga6": [-1.76, 0.33, 0.02], "H259": [0.93, -0.41, -0.66], "O126": [-1.77, -0.66, -1.6], "As14": [0.16, 2.45, 1.63], "Ga1": [1.67, -2.35, 0.34], "Al230": [-0.84, 0.14, -2.95], "O120": [-2.8, 1.82, -0.34], "Ga17": [1.4, 0.8, 3.03], "O122": [3.18, 1.83, 0.14], "As9": [2.82, -0.84, 1.9], "O123": [1.58, 2.91, -1.71], "Al148": [-2.23, -2.37, -2.13], "O173": [3.36, 0.42, -2.22], "O183": [2.26, -1.92, -3.39], "O117": [2.66, -3.64, -0.59], "Ga2": [4.34, 0.7, 0.89]}}, "other_routes_in_r²SCAN": ["Its top lies 0.02 eV over the given one's."], "run_times": ["r²SCAN relaxation in our DFT code (257 atoms): 99 s on 16 vCPUs (AMD EPYC).", "r²SCAN single point with a search for lower states in our DFT code, 5 runs (256 to 259 atoms): 109 to 960 s each on 32 vCPUs (AMD EPYC, AMD EPYC 9755, Intel Xeon).", "sketches of the reaction's routes from a model of springs: 4 s on 2 vCPUs (AMD EPYC).", "searches for saddles and their ends with a learned potential, and not DFT (259 atoms): 89 s on one shared H100.", "r²SCAN single point in our DFT code, 4 runs (259 atoms): 125 to 362 s each on 16 vCPUs (AMD EPYC, AMD EPYC 9755).", "r²SCAN relaxation of a reaction's end in our DFT code, 9 runs (256 to 259 atoms): 272 to 1,207 s each on 16 vCPUs (AMD EPYC, Intel Xeon).", "r²SCAN elastic band in our DFT code, 2 runs (259 atoms): 1,614 to 1,867 s each on 32 vCPUs (AMD EPYC).", "HSE06 relaxation in our DFT code (257 atoms): 25 s on one H200.", "HSE06 single point with a search for lower states in our DFT code, 2 runs (256 to 257 atoms): 46 s each on one H200.", "HSE06 relaxation of a reaction's end in our DFT code, 2 runs (259 atoms): 32 to 34 s each on one H100.", "HSE06 elastic band in our DFT code (259 atoms): 422 s on one H100.", "HSE06 single point with a search for lower states in our DFT code, 3 runs (259 atoms): 53 to 62 s each on one H100.", "HSE06 relaxation of a reaction's end in our DFT code (256 atoms): 26 s on one H200.", "HISS single point with a search for lower states in our DFT code, 3 runs (259 atoms): 67 to 81 s each on one H100.", "HISS single point with a search for lower states in our DFT code, 2 runs (256 to 257 atoms): 78 to 120 s each on one H200.", "RPBE single point with a search for lower states in our DFT code, 5 runs (256 to 259 atoms): 169 to 320 s each on 32 vCPUs (AMD EPYC 9755, Intel Xeon).", "r²SCAN+rVV10 single point with a search for lower states in our DFT code, 5 runs (256 to 259 atoms): 189 to 395 s each on 32 vCPUs (AMD EPYC, AMD EPYC 9755, Intel Xeon).", "LC-ωPBE single point with a search for lower states in our DFT code, 3 runs (259 atoms): 128 to 176 s each on one H100.", "LC-ωPBE single point with a search for lower states in our DFT code, 2 runs (256 to 257 atoms): 92 s each on one H200.", "r²SCAN displacements of hydrogen in our DFT code, 3 runs (259 atoms): 760 to 1,324 s each on 16 vCPUs (AMD EPYC 9755, Intel Xeon)."]}